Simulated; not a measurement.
{"formula": "BaSrAg2Se2F2", "space_group": "P4mm", "property": "refractive index and optical absorption", "method": {"name": "r²SCAN by independent particles, moved to HSE06's gap, without excitons, local fields, phonons or spin–orbit coupling", "program": "dft", "known_error": "In our tests on 54 crystals with direct gaps over 1.2 eV, it missed the refractive index measured below the gap by 3% on average, while Abbe numbers were about a quarter too high, and absorption near the edge was often only half the measured."}, "notes": ["The onsets share the error of HSE06's gap. In our tests on 80 compounds of Cu or Ag, HSE06 missed the measured gap by 0.35 eV on average, and was usually too narrow.", "The remaining notes are on the crystal's structure and ground state.", "r²SCAN puts Cu's and Ag's filled d levels too high, so such a compound's gap is typically 0.6 to 1.1 eV too narrow, and can close."], "caution": "Some of these results are doubtful; see the notes after them.", "structure": {"cell": {"a": 4.256, "c": 9.424}, "sites": [["Ag", "2c", 0.5, 0, 0], ["Ba", "1a", 0, 0, 0.3513], ["Sr", "1b", 0.5, 0.5, 0.6582], ["Se", "1a", 0, 0, 0.8124], ["Se", "1b", 0.5, 0.5, 0.1905], ["F", "2c", 0.5, 0, 0.5182]], "relaxed_in": "r²SCAN", "starting_structure": "a calculated one from the Open Quantum Materials Database"}, "values": {"refractive_index_at_long_wavelengths": 2.3, "electronic_permittivity": 5.27, "refractive_index_at_589_nm": 2.52, "refractive_index_at_589_nm_by_polarisation": {"across c": 2.57, "along c": 2.41}, "birefringence_at_long_wavelengths": 0.03, "birefringence_at_589_nm": 0.157, "abbe_number": null, "onset_of_direct_absorption_at_1_per_μm_eV": 2.16, "onset_above_band_gap_eV": 0.03, "onset_of_direct_absorption_at_10_per_μm_eV": 3.61, "direct_absorption_at_589_nm_per_μm": 0, "efficiency_of_an_ideal_solar_cell_0.5_μm_thick_by_direct_absorption_percent": 18.5}, "ground_state": {"method": "r²SCAN", "program": "dft", "energy_above_hull_meV_per_atom": 7, "magnetic_order": "none"}, "notes_on_the_results": {"notes": ["Every transition is moved up by 0.51 eV, which makes the least direct gap 2.13 eV, as in HSE06. That is also its band gap.", "The transition across r²SCAN's least direct gap, at Γ, is allowed: its Kane energy 2|p|²/m is 2.24 eV, as a mean over polarisations (3.4 across c and 0.00 along c). That is summed over the 2 transitions within about 0.03 eV of the lowest.", "Some polarisation reaches 1 per μm at 2.14 eV, and at 3.06 eV all of them do, a spread of 0.91 eV. By axis, it is first reached at 2.14 eV across c and 3.06 eV along c.", "Up to 9 eV, the mean ε₂, smoothed, has peaks of 7.6 at 5.5 eV, 6.7 at 6.5 eV and 7.0 at 7.6 eV.", "The mean index rises by 0.1196 from 656 to 486 nm, for an Abbe number of 12.7, which doesn't count, since the crystal absorbs at or near those wavelengths.", "Sunlight (AM1.5G) offers 11.9 mA/cm² above the band gap of 2.13 eV, of which a film 500 nm thick on a mirror, with no reflection at its front, absorbs 11.0. With only the radiative loss of a perfect absorber with that gap, a film's efficiency would be 18.5%.", "Spin–orbit coupling, which is left out, narrows the band gap by 0.09 eV, and may move the onsets by as much. The absorption at 589 nm could then be much stronger."]}, "run_times": {"this_property": ["HSE06 single point (8 atoms, 64 k-points): 14 s on 16 vCPUs (AMD EPYC).", "r²SCAN single point with independent-particle optics, 2 runs (8 atoms, 100 k-points): 15 s (1 k-point for the optics, 24 empty bands) and 2.2 min (43 empty bands) on 4 vCPUs (AMD EPYC).", "Together these used 14 vCPU-minutes."]}}